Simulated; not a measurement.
{"formula": "KLaFeAmO6", "space_group": "F-43m", "property": "band gap", "method": {"name": "HSE06, without phonons or spin–orbit coupling", "program": "our DFT code", "known_error": "We have no test on such magnets, and in our tests on four magnetic dioxides of actinides HSE06 missed the measured gap by 0.3 eV on average."}, "notes": ["With americium this gap may depend on the code: in our one test, of its diiodide, VASP's was 0.4 eV narrower than our DFT code's.", "Spin–orbit coupling, which is left out, splits a partly filled f shell, and may change this gap markedly.", "The remaining notes are on the crystal's structure and ground state.", "Nearly all the compounds of Am from which the hull is built are copies of like elements' compounds, so a missing competing phase is likelier than usual.", "A partly filled 5f shell has several states in r²SCAN, and a calculation can end in one that is up to 0.1 eV per atom above the lowest, with another gap and another ranking of the magnetic orders. In our tests against measurement, r²SCAN bound trivalent americium too weakly, by about 0.8 eV for each Am atom, and tetravalent by 0.4. So it can make americium divalent where it really isn't.", "The ground state's moments on americium are the spins alone, without the orbital moments that spin–orbit coupling brings. In trivalent americium, the usual kind, the orbital moment cancels the spin, so americium may really have no moment.", "r²SCAN puts the filled 5f levels of americium too high and the empty ones too low, so the real gap may be much wider than r²SCAN's, as it was by 1.5 to 2 eV in our tests of three dioxides.", "r²SCAN+U can choose the wrong magnetic order, or give one to a crystal that really has none."], "structure": {"cell": {"a": 8.144}, "sites": [["K", "4a", 0, 0, 0], ["La", "4b", 0.5, 0.5, 0.5], ["Fe", "4c", 0.25, 0.25, 0.25], ["Am", "4d", 0.75, 0.75, 0.75], ["O", "24g", 0.0081, 0.25, 0.25]], "relaxed_in": "r²SCAN+U (U = 2.5 eV on Fe)", "starting_structure": "a guess, made by putting other elements into another crystal's structure, with its cell estimated from like compounds, by learned potentials and a fit to DFT's volumes"}, "values": {"band_gap_eV": 2.42, "gap_type": "direct", "valence_top_at": "L", "conduction_bottom_at": "L", "least_direct_gap_eV": 2.42, "band_gap_with_spin_orbit_eV": null, "sizes_of_the_largest_moments_within_atomic_spheres_μB": {"Am": 4.14, "Fe": 3.91}}, "ground_state": {"method": "r²SCAN+U", "program": "our DFT code", "energy_above_hull_meV_per_atom": 127, "band_gap_eV": 0.96, "band_gap_with_spin_orbit_eV": 0.96, "magnetic_order": "ferromagnetic"}, "notes_on_the_results": {"notes": ["Both edges belong to the majority spin.", "HSE06 with spin–orbit coupling isn't set up here for magnets. The change that the coupling makes in r²SCAN+U would leave a gap of 2.42 eV, but what it does to this partly filled shell there needn't hold in HSE06."]}, "run_times": {"this_property": ["Our DFT code, HSE06 single point, 2 runs (10 atoms, 4×4×4 k-mesh, spin-polarised): 16 to 17 s each on 16 vCPUs (AMD EPYC).", "Our DFT code, PBEsol+U single point, 2 runs (10 atoms, 16 k-points, spin-polarised): 4 to 5 s each on 4 vCPUs (Intel Xeon).", "Our DFT code, PBEsol+U search for the lowest filling of the orbitals (10 atoms, 16 k-points, spin-polarised, light settings): 25 s on 4 vCPUs (Intel Xeon).", "Together these used 11 vCPU-minutes."]}}